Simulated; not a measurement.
{"formula": "Li2CeBr6", "space_group": "P-31m", "property": "effective masses", "method": {"name": "r²SCAN+rVV10 without spin–orbit coupling or phonons, as the bare bands' conductivity masses, averaged over each edge's carriers at 300 K", "program": "The DFT code and BoltzTraP2 26.3.1"}, "notes": ["A carrier's mass is the harmonic mean over directions.", "The distance to the next band is the least at one k-point, among the states within 0.1 eV of the edge.", "A density-of-states mass gives the effective density of states at 300 K, and can lie under the conductivity mass where a band isn't parabolic.", "Values are capped at 50 mₑ. A heavier mass is only rough, and the interpolation's noise can make it far too light.", "The remaining notes are on the crystal's structure and ground state.", "r²SCAN leaves the 4f electron of trivalent Ce at the Fermi level, which can make an insulator a metal. A partly filled 4f shell has several states in r²SCAN, and a calculation can end in one that is up to 0.1 eV per atom above the lowest.", "The gap of a halide in r²SCAN+rVV10 is typically 25 to 35% too narrow, by our tests."], "caution": "Some of these results are doubtful; see the notes after them.", "structure": {"cell": {"a": 6.838, "c": 6.28}, "sites": [["Li", "2c", "1/3", "2/3", 0], ["Ce", "1a", 0, 0, 0], ["Br", "6k", 0.3385, 0, 0.2464]], "relaxed_in": "r²SCAN+rVV10", "starting_structure": "a calculated one, made by putting other elements into a structure from the Materials Project or the Crystallography Open Database and relaxing it with the learned potential PET-OMat"}, "values": {"electron_mass_mₑ": "over 50", "electron_masses_by_direction_mₑ": {"in the ab plane": "over 50", "along c": "over 50"}, "electron_density_of_states_mass_mₑ": 43, "effective_density_of_conduction_states_at_300_K_per_cm3": 7e+21, "conduction_bottom_at": "L", "distance_to_the_next_conduction_band_eV": 0.16, "hole_mass_mₑ": 3.0, "hole_masses_by_direction_mₑ": {"in the ab plane": 4.0, "along c": 2.0}, "hole_density_of_states_mass_mₑ": 5.2, "effective_density_of_valence_states_at_300_K_per_cm3": 3e+20, "valence_top_at": "K", "distance_to_the_next_valence_band_eV": 0.0}, "ground_state": {"method": "r²SCAN+rVV10", "program": "dft", "energy_above_hull_meV_per_atom": 0, "magnetic_order": "none"}, "notes_on_the_results": {"notes": ["The conduction band comes within 0.02 eV of its bottom at K too.", "Electrons, whose edge lies at L: 15000 mₑ in the ab plane and 1700 along c, with a harmonic mean of 4100. Their band comes within 0.02 eV of that edge at K, where the gap counts as direct. Their density-of-states mass, with all bands and valleys, is 42.7 mₑ. At the edge's own wavevector, the next band lies 0.19 eV higher. Among the states within 0.1 eV of the edge, that vertical distance falls to about 0.16 eV.", "HSE06 puts the conduction bottom at A, so the electrons' masses may differ from these.", "With spin–orbit coupling the conduction bottom is at Γ, so the electrons' masses may differ from these.", "The conduction band may be cerium's 4f, which r²SCAN misplaces.", "The remaining notes are on the crystal's structure and ground state.", "Its Ce comes out tetravalent, with no moment, which is doubtful in a compound without N, O, F or Cl: in our tests Ce was trivalent in all 30 such compounds that had a gap and a measured structure, though most of their formulas ask for that. So the real crystal, if it exists, may have moments on Ce, and then a narrower gap or none, whatever the method's usual error."], "on_the_method": {"known_error": "We have no test on bands as narrow as its electrons' and holes', whose masses depend strongly on the functional, and whose real carriers often hop as small polarons."}}, "run_times": {"this_property": ["r²SCAN+rVV10 single point with band energies, 2 runs (9 atoms, 4×4×4 k-mesh): 7 s (bands at 2 k-points) and 9 s (bands at 37 k-points) on 4 vCPUs (AMD EPYC).", "r²SCAN+rVV10 single point with band energies, 4 runs (9 atoms, 4×4×4 k-mesh): from 5 s (bands at 101 k-points) to 12 s (bands at 320 k-points) on 16 vCPUs (AMD EPYC), summing to 35 s.", "BoltzTraP2, band interpolation and Boltzmann transport (9 atoms, 13 bands, 316 irreducible k-points): 7 s on 4 vCPUs (AMD EPYC).", "Together these used 11 vCPU-minutes."]}}